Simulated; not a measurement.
{"material": "amorphous SiO₂/largely crystalline HfO₂ with an oxide layer of 75% Ca and 25% V", "family": "dipole layers between amorphous silica and largely crystalline hafnia", "design": {"dopant": "Ca", "codopant": "V", "share": 25}, "added_cations_1e14_per_cm2": {"Ca": 5.44, "V": 1.81}, "method": "Learned potentials made this structure. NEP89 quenched the two films, and PET-MAD relaxed them, and then, with every mass set to 25 u, melted the middle of the stack at 5000 K, held it at 3200 K for 4.5 ps, cooled it to 1400 K in 9 ps and then to 100 K, and relaxed it. r²SCAN at 500 eV (PAW, Γ point, dipole correction) then relaxed it for up to 12 steps, towards 0.12 eV/Å. Atoms tagged 0 stayed where the potentials put them, and those tagged 2 moved as one body. The undoped stacks' and crystalline oxides' values were calculated beforehand in the DFT code, with the same PAW files. A threshold shift is the vacuum step of a blank, which is the same stack with a layer of HfO₂, less this stack's.", "check_against_measurements": "This method missed its check: for six elements, differences between mean shifts were 0.32 V off, where 0.25 was allowed and predicting no change gives 0.44. That supports a large change's direction, and not its size. The other quantities are unchecked. No measured shift was compared for Ca. No measured shift was compared for V.", "limits": "There is no silicon channel, gate metal or fixed charge, and the layer was put at the interface by hand. The potentials have no explicit long-range electrostatics. PET-MAD's energies favour large dipoles more than r²SCAN's do, so it probably exaggerates differences between layers. The slab's free faces can set its gap. The melt's height is fixed by an assumed volume for each oxide, which the added thickness mostly repeats.", "note": "This is one small glass. Its step scatters from glass to glass by 0.6 to 1.2 V, depending on the layer, so only the mean of many is a prediction. A state's shares are as the DFT code divides it among the atoms, and another division would give other shares.", "zero_of_the_shifts": "The blank only adds HfO₂ to HfO₂, which should shift nothing, yet its vacuum step lies 0.26 ± 0.05 V from that of the stack with no layer, for an unknown cause. So the zero of these shifts is unsure by about that much, and those from the blank were mostly more negative than the measured ones.", "threshold_shift_of_all_cells_V": {"mean": -0.585, "standard_error": 0.078, "cells": 127, "mean_from_the_stack_with_no_layer": -0.326}, "r2SCAN": {"vacuum_step_hafnia_less_silica_eV": -1.893, "slab_gap_eV": 2.63, "highest_filled_state_shares": {"Si": 0.04, "O": 0.95, "Hf": 0.0, "Ca": 0.01, "V": 0.0}, "lowest_empty_state_shares": {"Si": 0.01, "O": 0.27, "Hf": 0.03, "Ca": 0.01, "V": 0.69}, "threshold_shift_V": -0.039, "largest_force_left_eV_per_angstrom": 0.097, "dopants": {"Ca": {"effective_coordination_number": 4.83, "oxygen_bond_angstrom": 2.347, "share_of_its_oxygens_on_Si": 0.58, "share_of_its_oxygens_on_Hf": 0.29}, "V": {"effective_coordination_number": 3.86, "oxygen_bond_angstrom": 1.701, "share_of_its_oxygens_on_Si": 0.25, "share_of_its_oxygens_on_Hf": 0.38}}, "Si_O_Si_bridges": 42, "oxygens_on_one_Si": 13, "O_O_bonds": 0}, "structure_from_the_learned_potentials": {"cell_angstrom": [10.5, 10.5, 29.0], "elements": "Si O O O O Si Si O O O Si O Si O O Si Si O Si Si O O O O O O O Si O O Si O O O O O O O Si O Si Si O O Si O Si O O O O Si O O O O Si O O O Si O O Si O O Si O O Si Si Si O Hf Hf O O O O O O O O Hf O Hf O O O O O Hf O Hf O Hf O O O O O Hf Hf O O Hf Hf O O O O O Hf Hf O O O O Hf Hf O O O O Hf Hf O O O O Hf Hf O O Hf Hf O Hf Hf O O O Hf O O O Ca O O O O O O Ca Ca V Ca O V Ca Ca O O", "tags": "0000010110110111001010101011001011000011011001010110110111100001101001002212221211111122212121211221211122121112221111221221121112222221122122111111111111111111111", "positions_angstrom": [[2.89, 8.423, 5.797], [7.888, 6.806, 6.145], [8.286, 2.009, 7.124], [9.665, 8.575, 5.649], [4.387, 8.602, 5.222], [7.89, 4.571, 9.164], [6.776, 9.222, 8.679], [3.373, 2.173, 10.276], [2.931, 7.826, 12.35], [8.072, 8.752, 7.815], [7.921, 10.35, 13.366], [8.317, 7.483, 11.407], [1.938, 3.24, 6.864], [7.314, 0.026, 9.422], [0.364, 7.765, 11.928], [6.888, 6.958, 10.856], [1.843, 8.073, 8.338], [3.144, 2.26, 6.384], [9.383, 7.82, 12.56], [1.388, 6.0, 6.339], [4.566, 10.349, 10.2], [4.971, 0.527, 5.632], [9.632, 0.073, 15.934], [1.742, 9.541, 5.44], [7.13, 5.454, 10.259], [8.966, 5.626, 8.334], [6.4, 8.034, 9.715], [3.75, 3.9, 14.968], [0.643, 9.047, 7.797], [0.4, 2.81, 6.56], [9.886, 2.177, 9.954], [2.182, 4.626, 6.101], [1.779, 6.788, 15.406], [4.873, 4.993, 14.317], [7.006, 9.18, 5.387], [5.868, 2.868, 6.076], [1.496, 6.551, 7.87], [10.315, 5.756, 6.041], [1.626, 5.201, 15.083], [7.362, 5.156, 15.533], [8.16, 8.385, 6.22], [7.281, 0.922, 10.74], [6.06, 1.97, 10.565], [10.125, 0.452, 6.169], [8.85, 5.644, 6.71], [0.817, 2.573, 10.672], [0.329, 9.528, 6.259], [9.157, 9.377, 13.038], [4.987, 1.571, 8.136], [9.024, 3.508, 9.63], [0.097, 4.759, 15.063], [9.874, 1.693, 7.141], [8.842, 1.392, 10.935], [5.724, 6.967, 11.93], [2.157, 7.042, 5.362], [2.53, 4.58, 13.834], [5.775, 5.161, 15.719], [2.586, 4.598, 10.86], [2.56, 4.247, 16.134], [5.635, 9.435, 7.552], [4.702, 1.822, 6.543], [6.578, 3.609, 8.438], [3.113, 8.473, 7.414], [1.734, 8.548, 11.502], [6.94, 10.494, 12.071], [1.97, 3.516, 8.449], [2.234, 3.34, 10.021], [10.328, 1.296, 8.626], [8.047, 4.34, 6.246], [4.71, 1.352, 9.743], [7.188, 3.207, 6.968], [5.518, 9.542, 5.938], [3.566, 2.053, 21.951], [0.065, 0.583, 23.344], [7.874, 9.687, 16.404], [7.061, 2.053, 21.955], [5.31, 4.54, 23.72], [5.316, 6.982, 23.771], [6.972, 8.807, 18.062], [5.317, 9.79, 23.717], [10.076, 5.996, 17.576], [1.942, 5.652, 19.102], [8.588, 7.836, 16.384], [3.502, 9.83, 19.579], [5.094, 3.702, 16.221], [8.855, 7.353, 18.53], [0.062, 4.581, 21.763], [0.06, 7.304, 21.958], [0.07, 9.832, 21.759], [9.052, 0.685, 19.529], [1.818, 9.787, 23.714], [5.361, 7.358, 18.299], [3.562, 4.582, 21.765], [3.457, 4.39, 19.665], [0.063, 2.056, 21.957], [7.064, 4.786, 19.688], [1.875, 0.463, 18.978], [3.563, 7.302, 21.961], [8.811, 4.54, 23.719], [7.139, 6.278, 18.331], [7.067, 7.3, 21.952], [0.184, 4.692, 19.529], [9.137, 5.998, 15.611], [1.846, 8.68, 20.167], [1.817, 1.729, 23.767], [3.566, 0.583, 23.342], [5.428, 2.238, 18.023], [8.809, 6.985, 23.778], [8.685, 8.698, 20.13], [3.684, 8.534, 18.063], [5.219, 0.634, 19.334], [3.569, 9.827, 21.76], [7.064, 5.834, 23.348], [8.812, 3.17, 22.246], [2.414, 0.244, 15.807], [5.42, 3.385, 20.083], [3.676, 2.333, 14.38], [8.694, 3.394, 20.075], [7.062, 0.585, 23.346], [8.813, 8.42, 22.243], [5.404, 8.675, 20.099], [1.811, 4.537, 23.719], [8.817, 9.793, 23.711], [4.945, 5.833, 19.477], [8.754, 2.308, 18.326], [1.812, 8.418, 22.243], [4.172, 10.02, 14.03], [1.745, 3.41, 20.23], [3.61, 2.927, 18.288], [5.311, 1.734, 23.773], [5.312, 3.173, 22.246], [5.316, 8.418, 22.244], [1.807, 6.979, 23.773], [7.064, 9.83, 21.762], [0.058, 5.833, 23.349], [7.054, 10.1, 19.63], [0.042, 3.178, 18.211], [1.814, 3.171, 22.243], [3.56, 5.832, 23.35], [9.006, 2.625, 16.2], [8.811, 1.733, 23.773], [7.064, 4.578, 21.764], [0.233, 9.96, 19.649], [7.338, 0.804, 17.725], [0.658, 1.937, 14.542], [8.489, 1.34, 13.715], [4.867, 9.097, 11.931], [2.013, 8.306, 9.914], [7.06, 9.813, 14.626], [1.695, 10.036, 12.143], [9.258, 6.883, 13.842], [5.179, 6.444, 16.505], [7.071, 3.458, 18.109], [3.823, 5.732, 12.253], [1.675, 7.348, 17.697], [3.889, 0.709, 15.179], [1.928, 1.697, 12.588], [9.012, 5.883, 19.933], [9.62, 1.58, 15.058], [1.788, 2.154, 17.291], [2.15, 8.772, 14.324], [4.964, 0.906, 16.472], [10.412, 8.736, 18.168]]}, "structure_after_r2SCAN": {"cell_angstrom": [10.5, 10.5, 29.0], "elements": "Si O O O O Si Si O O O Si O Si O O Si Si O Si Si O O O O O O O Si O O Si O O O O O O O Si O Si Si O O Si O Si O O O O Si O O O O Si O O O Si O O Si O O Si O O Si Si Si O Hf Hf O O O O O O O O Hf O Hf O O O O O Hf O Hf O Hf O O O O O Hf Hf O O Hf Hf O O O O O Hf Hf O O O O Hf Hf O O O O Hf Hf O O O O Hf Hf O O Hf Hf O Hf Hf O O O Hf O O O Ca O O O O O O Ca Ca V Ca O V Ca Ca O O", "tags": "0000010110110111001010101011001011000011011001010110110111100001101001002212221211111122212121211221211122121112221111221221121112222221122122111111111111111111111", "positions_angstrom": [[2.89, 8.423, 5.797], [7.888, 6.806, 6.145], [8.286, 2.009, 7.124], [9.665, 8.575, 5.649], [4.387, 8.602, 5.222], [7.903, 4.551, 9.144], [6.776, 9.222, 8.679], [3.381, 2.116, 10.276], [3.093, 7.631, 12.242], [8.072, 8.752, 7.815], [8.042, 10.192, 13.322], [8.49, 7.346, 11.286], [1.938, 3.24, 6.864], [7.337, 0.028, 9.408], [0.526, 7.629, 11.957], [6.996, 6.918, 10.844], [1.843, 8.073, 8.338], [3.144, 2.26, 6.384], [9.51, 7.646, 12.493], [1.388, 6.0, 6.339], [4.608, 10.307, 10.156], [4.971, 0.527, 5.632], [9.771, -0.15, 15.996], [1.742, 9.541, 5.44], [7.112, 5.415, 10.23], [8.966, 5.626, 8.334], [6.447, 8.044, 9.764], [3.96, 3.499, 14.868], [0.643, 9.047, 7.797], [0.4, 2.81, 6.56], [9.908, 2.177, 9.957], [2.182, 4.626, 6.101], [2.023, 6.375, 15.233], [5.046, 4.635, 14.212], [7.006, 9.18, 5.387], [5.868, 2.868, 6.076], [1.496, 6.551, 7.87], [10.315, 5.756, 6.041], [1.82, 4.792, 14.906], [7.547, 4.808, 15.377], [8.16, 8.385, 6.22], [7.316, 0.895, 10.746], [6.072, 1.927, 10.59], [10.125, 0.452, 6.169], [8.85, 5.644, 6.71], [0.846, 2.556, 10.677], [0.329, 9.528, 6.259], [9.245, 9.192, 12.972], [4.987, 1.571, 8.136], [9.042, 3.504, 9.63], [0.269, 4.441, 14.819], [9.874, 1.693, 7.141], [8.869, 1.384, 10.937], [5.899, 6.913, 11.987], [2.157, 7.042, 5.362], [2.729, 4.118, 13.68], [5.966, 4.777, 15.605], [2.673, 4.576, 10.815], [2.736, 3.867, 15.996], [5.635, 9.435, 7.552], [4.702, 1.822, 6.543], [6.578, 3.609, 8.438], [3.113, 8.473, 7.414], [1.874, 8.423, 11.501], [7.027, 10.425, 12.066], [1.97, 3.516, 8.449], [2.263, 3.312, 10.013], [10.328, 1.296, 8.626], [8.047, 4.34, 6.246], [4.733, 1.32, 9.736], [7.188, 3.207, 6.968], [5.518, 9.542, 5.938], [3.786, 1.588, 21.874], [0.285, 0.118, 23.267], [8.06, 9.333, 16.344], [7.281, 1.587, 21.878], [5.53, 4.075, 23.643], [5.536, 6.516, 23.694], [7.162, 8.399, 17.975], [5.537, 9.324, 23.64], [10.278, 5.586, 17.389], [2.145, 5.194, 19.01], [8.798, 7.489, 16.286], [3.712, 9.365, 19.507], [5.291, 3.319, 16.1], [9.095, 6.912, 18.415], [0.282, 4.115, 21.686], [0.28, 6.839, 21.881], [0.291, 9.366, 21.682], [9.282, 0.216, 19.413], [2.038, 9.322, 23.638], [5.585, 6.927, 18.228], [3.783, 4.116, 21.688], [3.671, 3.955, 19.588], [0.283, 1.59, 21.88], [7.276, 4.361, 19.607], [2.102, 0.002, 18.898], [3.784, 6.836, 21.884], [9.031, 4.075, 23.642], [7.36, 5.864, 18.264], [7.288, 6.835, 21.875], [0.417, 4.208, 19.463], [9.317, 5.662, 15.448], [2.067, 8.222, 20.096], [2.038, 1.263, 23.69], [3.786, 0.117, 23.265], [5.635, 1.806, 18.01], [9.03, 6.519, 23.701], [8.903, 8.232, 20.04], [3.893, 8.082, 17.987], [5.415, 0.186, 19.294], [3.79, 9.361, 21.683], [7.284, 5.369, 23.27], [9.032, 2.705, 22.169], [2.602, -0.153, 15.716], [5.625, 2.924, 20.007], [3.888, 1.92, 14.305], [8.913, 2.93, 20.002], [7.282, 0.12, 23.269], [9.033, 7.955, 22.166], [5.622, 8.212, 20.025], [2.031, 4.071, 23.642], [9.038, 9.328, 23.634], [5.182, 5.377, 19.398], [8.961, 1.878, 18.255], [2.033, 7.952, 22.166], [4.443, 9.575, 14.048], [1.975, 2.951, 20.151], [3.816, 2.525, 18.184], [5.531, 1.268, 23.696], [5.533, 2.707, 22.168], [5.536, 7.953, 22.167], [2.027, 6.514, 23.696], [7.284, 9.365, 21.685], [0.279, 5.367, 23.272], [7.261, 9.649, 19.567], [0.265, 2.712, 18.135], [2.034, 2.705, 22.166], [3.781, 5.367, 23.274], [9.127, 2.408, 16.158], [9.032, 1.268, 23.696], [7.285, 4.113, 21.687], [0.465, 9.499, 19.565], [7.495, 0.411, 17.695], [0.859, 1.678, 14.647], [8.688, 1.138, 13.704], [4.963, 8.977, 11.823], [2.051, 8.306, 9.9], [7.232, 9.618, 14.603], [1.902, 9.877, 12.221], [9.359, 6.65, 13.728], [5.382, 6.039, 16.433], [7.272, 3.045, 18.052], [4.034, 5.544, 12.207], [1.905, 6.864, 17.561], [4.098, 0.303, 15.122], [2.014, 1.593, 12.589], [9.258, 5.419, 19.808], [9.786, 1.341, 15.072], [2.008, 1.702, 17.209], [2.354, 8.428, 14.273], [5.125, 0.498, 16.451], [10.67, 8.274, 18.083]]}, "run_times": ["melt and quench of 2 cells with the learned potential PET-MAD, 64 runs (163 atoms): 2,409 to 5,309 s each on 4 vCPUs (AMD EPYC, Intel Xeon).", "r²SCAN relaxation, 127 runs (163 atoms): 123 to 1,104 s each on 16 vCPUs (AMD EPYC, Intel Xeon).", "HSE06 single point, 4 runs (163 atoms): 705 to 958 s each on 16 vCPUs (AMD EPYC, Intel Xeon)."]}